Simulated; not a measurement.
{"formula": "CaMgGeCl6", "space_group": "P4_2nm", "property": "relaxed structure and formation energy", "method": {"name": "r²SCAN+rVV10", "program": "dft"}, "notes": ["A learned potential took the relaxation's first steps, and DFT finished it. No distortion of lower symmetry was looked for, except any that an order of spins or orbitals brings, so the crystal may be unstable against one.", "The hull is built from a list of measured and predicted phases of these elements, in the same method. Most of those were relaxed by a learned potential and then loosely by DFT, which in a few left the potential's cell as it was.", "A label such as Cl1 counts that element's sites, in the structure's order.", "The formation energy is relative to fcc Ca, hcp Mg, diamond Ge and Cl₂ molecules.", "Our list of phases has no other structure of this formula, so none was compared.", "The gap of a halide in r²SCAN+rVV10 is typically 25 to 35% too narrow, by our tests."], "structure": {"cell": {"a": 6.178, "c": 11.832}, "sites": [["Ca", "2a", 0, 0, 0], ["Mg", "2a", 0, 0, 0.3336], ["Ge", "2a", 0, 0, 0.6671], ["Cl", "4c", 0.1894, 0.1894, 0.492], ["Cl", "4c", 0.1951, 0.1951, 0.1787], ["Cl", "4c", 0.2103, 0.2103, 0.8315]], "relaxed_in": "r²SCAN+rVV10", "before_relaxation": {"source": "a calculated one from the Alexandria database", "space_group": "P4_2nm", "cell": {"a": 6.275, "c": 11.973}, "sites": [["Ca", "2a", 0, 0, 0], ["Mg", "2a", 0, 0, 0.334], ["Ge", "2a", 0, 0, 0.6676], ["Cl", "4c", 0.1881, 0.1881, 0.4923], ["Cl", "4c", 0.1936, 0.1936, 0.1789], ["Cl", "4c", 0.2089, 0.2089, 0.8316]]}}, "values": {"formation_energy_eV_per_atom": -1.946, "energy_above_hull_meV_per_atom": 54, "cohesive_energy_eV_per_atom": 3.72, "band_gap_eV": 4.1, "gap_is_direct": false, "least_direct_gap_eV": 4.13, "density_g_per_cm3": 2.57, "volume_Å3_per_atom": 25.09, "magnetic_order": "none", "dimensions_of_bonding": 3, "is_polar": true, "nearest_neighbours_Å": {"Mg–Cl": 2.5, "Ge–Cl": 2.65, "Ca–Cl": 2.71}, "neighbours": {"Ca": "6 Cl (4 at 2.71 and 2 at 2.72 Å) [CaCl₆ octahedron, angles 78 to 98°]", "Mg": "6 Cl (4 at 2.50 and 2 at 2.53 Å) [MgCl₆ octahedron, angles 83 to 96°]", "Ge": "6 Cl (2 at 2.65, 2 at 2.67 and 2 at 2.68 Å) [GeCl₆ octahedron, angles 77 to 98°]", "Cl1": "1 Mg at 2.50 Å, 1 Ge at 2.65 Å and 1 Ca at 2.71 Å", "Cl2": "1 Mg at 2.50 Å, 1 Ge at 2.67 Å and 1 Ca at 2.72 Å", "Cl3": "1 Mg at 2.53 Å, 1 Ge at 2.68 Å and 1 Ca at 2.71 Å"}, "shortest_distances_of_other_pairs_Å": {"Ca–Ge": 3.94, "Mg–Ge": 3.95, "Ca–Mg": 3.95}, "lowest_mixture_of_other_formulas": [{"formula": "MgCl2", "space_group": "R-3m", "share_of_atoms": 0.333, "formation_energy_eV_per_atom": -2.229, "structure_is_from": "the Materials Project"}, {"formula": "CaCl2", "space_group": "Pbca", "share_of_atoms": 0.333, "formation_energy_eV_per_atom": -2.808, "structure_is_by_analogy": true}, {"formula": "GeCl4", "space_group": "P2_1/c", "share_of_atoms": 0.278, "formation_energy_eV_per_atom": -1.155, "structure_is_from": "the Materials Project"}, {"formula": "Ge", "share_of_atoms": 0.056}], "energy_above_that_mixture_meV_per_atom": 54}, "notes_on_the_results": {"notes": ["Through its 6 Cl, Ca shares edges with 1 Mg and 1 Ge, and corners with 4 Mg and 4 Ge. Through its 6 Cl, Mg shares edges with 1 Ca and 1 Ge, and corners with 4 Ca and 4 Ge. Through its 6 Cl, Ge shares edges with 1 Ca and 1 Mg, and corners with 4 Ca and 4 Mg.", "The CaCl₂ in the mixture lies 10 meV per atom below a measured form, which is in space group Pnnm (COD 1011280).", "No moments survive from a start with parallel spins.", "The band gap is indirect, from R to a point near k = (0.25, 0.25, 0.5). The least direct gap lies at R. Here k is in the reciprocal axes of the conventional cell."], "on_the_method": {"known_error": "On compounds with a large volume per atom in our tests, it missed measured formation enthalpies by 0.06 eV per atom and volumes by 1.7% on average. Its competing phases and elements may have used any of our builds. Put on one zero, their energies agreed within 0.13 meV per atom in nine of ten, but about one magnetic run in fifty ended in another state."}}, "run_times": {"relaxation_and_ground_state": ["The learned potential PET-MAD, first guess at the structure, which DFT may not use (18 atoms): 17 s on 4 vCPUs (AMD EPYC).", "r²SCAN+rVV10 single point, 2 runs (18 atoms): 18 s (18 k-points, spin-polarised) and 38 s (100 k-points) on 4 vCPUs (Intel Xeon).", "r²SCAN+rVV10 relaxation (18 atoms, 18 k-points, 4 steps): 15 s on 4 vCPUs (Intel Xeon).", "r²SCAN+rVV10 single point with band energies, 3 runs (18 atoms, 32 k-points): from 7 s to 10 s (both of those: bands at 27 k-points) on 16 vCPUs, summing to 25 s.", "r²SCAN+rVV10 single point with band energies (18 atoms, 32 k-points, bands at 8 k-points): 16 s on 4 vCPUs (Intel Xeon).", "Together these used 14 vCPU-minutes."]}}